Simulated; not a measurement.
{"formula": "BaPtCuBi2", "space_group": "P2_1/m", "property": "plasma frequency and Fermi velocity", "method": {"name": "r²SCAN+rVV10", "program": "The DFT code and BoltzTraP2 26.3.1", "known_error": "In our tests on 28 metals, its plasma frequencies missed the measured ones by 13% in the median and were mostly too high, most of all in the magnets Fe and FeSn, at 1.7 and 2.6 times the measured."}, "notes": ["BoltzTraP2 interpolated the bands from 593 irreducible k-points. The sums over the Fermi surface are at 300 K, without spin–orbit coupling. The plasma frequency is Drude's, unscreened. All electrons are taken to have one mean free path λ, which isn't calculated. Correlations that make electrons heavier are left out."], "values": {"plasma_frequency_eV": 3.48, "rms_fermi_velocity_1e5_m_per_s": 5.66, "resistivity_times_mean_free_path_1e-16_ohm_m2": 24.8, "lowest_plasma_frequency_eV": 2.59, "highest_plasma_frequency_eV": 4.1, "resistivity_times_mean_free_path_along_best_axis_1e-16_ohm_m2": 19.2, "resistivity_times_mean_free_path_along_worst_axis_1e-16_ohm_m2": 37.6}, "structure": {"cell": {"a": 4.864, "b": 4.772, "c": 11.034, "beta": 91.35}, "sites": [["Ba", "2e", 0.2354, 0.25, 0.243], ["Pt", "2e", 0.2516, 0.25, 0.6282], ["Cu", "2e", 0.8146, 0.25, 0.9993], ["Bi", "2e", 0.295, 0.25, 0.8789], ["Bi", "2e", 0.7475, 0.25, 0.5016]], "relaxed_in": "r²SCAN+rVV10", "starting_structure": "a calculated one from the Open Quantum Materials Database"}, "ground_state": {"method": "r²SCAN+rVV10", "program": "dft", "energy_above_hull_meV_per_atom": 50, "magnetic_order": "none"}, "notes_on_the_results": {"notes": ["The plasma frequency is 4.10 eV along b, 3.57 at 2° from a and 2.59 at 2° from the normal to the ab plane, with a root mean square of 3.48. On their own k-mesh, these sums have 0.37 states per eV and atom at the Fermi level.", "The resistivity times λ is 19.2 × 10⁻¹⁶ Ω m² along b, 23.8 at 2° from a and 37.6 at 2° from the normal to the ab plane, with a harmonic mean of 24.8."]}, "run_times": {"this_property": ["r²SCAN+rVV10 single point with band energies, 5 runs (10 atoms, 168 k-points): from 15 s (bands at 232 k-points) to 32 s (bands at 320 k-points) on 16 vCPUs, summing to 2.2 min.", "BoltzTraP2, band interpolation and Boltzmann transport, 3 runs (10 atoms): from 5 s (5 bands, 88 irreducible k-points) to 7 s (6 bands, 593 irreducible k-points) on 4 vCPUs (AMD EPYC), summing to 17 s.", "Together these used 36 vCPU-minutes."]}}